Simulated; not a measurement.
{"formula": "Sr2PtSi3", "space_group": "P6/mmm", "property": "plasma frequency and Fermi velocity", "method": {"name": "r²SCAN", "program": "The DFT code and BoltzTraP2 26.3.1", "known_error": "In our tests on 28 metals, its plasma frequencies missed the measured ones by 13% in the median and were mostly too high, most of all in the magnets Fe and FeSn, at 1.7 and 2.6 times the measured."}, "notes": ["BoltzTraP2 interpolated the bands from 450 irreducible k-points. The sums over the Fermi surface are at 300 K, without spin–orbit coupling. The plasma frequency is Drude's, unscreened. All electrons are taken to have one mean free path λ, which isn't calculated. Correlations that make electrons heavier are left out."], "structure": {"cell": {"a": 8.281, "c": 4.651}, "sites": [["Sr", "1a", 0, 0, 0], ["Sr", "3f", 0.5, 0, 0], ["Pt", "2d", "1/3", "2/3", 0.5], ["Si", "6m", 0.1672, 0.3344, 0.5]], "relaxed_in": "r²SCAN", "starting_structure": "a calculated one, made by putting other elements into a structure from the Materials Project or the Crystallography Open Database and relaxing it with the learned potential PET-OMat"}, "values": {"plasma_frequency_eV": 3.07, "rms_fermi_velocity_1e5_m_per_s": 4.39, "resistivity_times_mean_free_path_1e-16_ohm_m2": 26.0, "lowest_plasma_frequency_eV": 2.48, "highest_plasma_frequency_eV": 3.32, "resistivity_times_mean_free_path_along_best_axis_1e-16_ohm_m2": 23.7, "resistivity_times_mean_free_path_along_worst_axis_1e-16_ohm_m2": 32.0}, "ground_state": {"method": "r²SCAN", "program": "dft", "energy_above_hull_meV_per_atom": 0, "magnetic_order": "none"}, "notes_on_the_results": {"notes": ["The plasma frequency is 3.32 eV in the ab plane and 2.48 along c, with a root mean square of 3.07. On their own k-mesh, these sums have 0.43 states per eV and atom at the Fermi level.", "The resistivity times λ is 23.7 × 10⁻¹⁶ Ω m² in the ab plane and 32.0 along c, with a harmonic mean of 26.0."]}, "run_times": {"this_property": ["r²SCAN single point with band energies (12 atoms, 225 k-points, bands at 42 k-points): 18 s on 4 vCPUs (AMD EPYC).", "r²SCAN single point with band energies, 6 runs (12 atoms, 225 k-points): from 9 s (bands at 176 k-points) to 16 s (bands at 450 k-points) on 16 vCPUs (AMD EPYC), summing to 76 s.", "BoltzTraP2, band interpolation and Boltzmann transport, 4 runs (12 atoms): from 4 s (7 bands, 42 irreducible k-points) to 10 s (8 bands, 450 irreducible k-points) on 4 vCPUs (AMD EPYC), summing to 23 s.", "Together these used 23 vCPU-minutes."]}}